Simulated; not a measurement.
{"formula": "Ta2Mn3Sn", "space_group": "P6_3/mmc", "property": "magnetic ground state among collinear orders", "method": {"name": "r²SCAN", "program": "dft", "known_error": "On metals of V to Ni other than oxides and halides in our tests, it told rightly whether a magnet has a net moment or is an antiferromagnet in 82 of 96, made strong magnets' net moments 14% too large on average, and gave moments to 13 of 22 that have no magnetic order. Its competing phases and elements may have used any of our builds. Put on one zero, their energies agreed within 0.13 meV per atom in nine of ten, but about one magnetic run in fifty ended in another state."}, "notes": ["The moments are spins alone, and a site's is that within a sphere whose radius is about 0.4 of its atom's shortest bond.", "The values with spin–orbit coupling rest on a further run, with no atom moved and the spins started along c. All the others leave it out.", "r²SCAN puts grey tin, the reference for Sn, about 0.1 eV per atom too far below white tin, the metal (against the real difference in Mehl et al., arXiv:2010.07168). So a metal's formation energy can be about 0.1 eV too high for each Sn atom, as our fit to measured intermetallics also finds, with a wide scatter. That changes its energy above the hull only where elemental Sn is a competing phase.", "Plain r²SCAN's moments in the antiferromagnetic metals that we tested were about right where the measured ones are large, but 1 to 2 μB too high where those are about 2 μB or less. Plain r²SCAN also gives moments, small or large, to many metals that have no magnetic order.", "r²SCAN's large moments on Mn made several metals' volumes over 5% too large in our tests."], "caution": "Some of these results are doubtful; see the notes after them.", "structure": {"cell": {"a": 5.099, "c": 8.445}, "sites": [["Ta", "4f", "1/3", "2/3", 0.0666], ["Mn", "6h", 0.823, 0.646, 0.25], ["Sn", "2a", 0, 0, 0]], "relaxed_in": "r²SCAN", "starting_structure": "a guess, made by putting other elements into a structure that a learned potential had relaxed, and scaling its cell"}, "values": {"magnetic_order": "antiferromagnetic", "kind_of_order_is_decided_in_this_method": true, "net_moment_μB_per_formula_unit": 0.0, "site_moments_μB": {"Ta": [0.1, -0.1], "Mn": [3.02, -3.02, 2.94, -2.94]}, "with_spin_orbit": {"sizes_of_spin_moments_μB": {"Mn": 2.99}}, "without_it_on_the_same_k_points": {"sizes_of_spin_moments_μB": {"Mn": 2.99}}, "list_of_orders": [{"order": "the ground state's order (spins opposed in 2/3 of the Mn–Mn pairs at 2.39 Å, 2/3 at 2.71 Å, 1/3 at 4.42 Å and 2/3 at 4.50 Å)", "energy_meV_per_magnetic_atom": -142}, {"order": "spins opposed in 2/3 of the Mn–Mn pairs at 2.39 Å, none at 2.71 Å, 2/3 at 4.42 Å and all at 4.50 Å", "energy_meV_per_magnetic_atom": -116}, {"order": "spins opposed in 2/3 of the Mn–Mn pairs at 2.39 Å, 2/3 at 2.71 Å, 2/3 at 4.42 Å and 2/3 at 4.50 Å", "energy_meV_per_magnetic_atom": -111}, {"order": "spins opposed in none of the Mn–Mn pairs at 2.39 Å, 2/3 at 2.71 Å, 2/3 at 4.42 Å and 2/3 at 4.50 Å", "energy_meV_per_magnetic_atom": -97}, {"order": "parallel spins on Mn with Ta opposed", "energy_meV_per_magnetic_atom": 0}]}, "ground_state": {"method": "r²SCAN", "program": "dft", "energy_above_hull_meV_per_atom": 56}, "notes_on_the_results": {"notes": ["By their coarse meshes of k-points, the list's energies can be several meV off.", "Spins are opposed in 2/3 of the Mn–Mn pairs at 2.39 Å and in 2/3 at 2.71 Å.", "This is the lowest state found from 31 collinear starts. The list's distances and energies, per Mn, are from rougher runs with fewer k-points, on one structure close to the final one. With the two compared states relaxed and with the full k-points, this state lies 160 meV per Mn below parallel spins. The list leaves out further states, from −97 up.", "By our own fit to the orders' energies, the couplings compete. So a non-collinear order, which this search leaves out, may be lower.", "In its magnetic order, a distortion strains the crystal by up to 0.7% and shifts atoms by up to 0.08 Å, which is averaged out in the structure that is given."]}}